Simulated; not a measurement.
{"formula": "KZn2(BO3)Cl2", "space_group": "R32", "property": "point defect", "of": {"defect": "F on O's site"}, "method": {"name": "DD-RSH-CAM supercell at one k-point, with the atoms held where r²SCAN left them after a search in PBEsol, and corrected for its size", "program": "VASP 6.6.1, with our DFT code for the band gap and the permittivities, and pydefect 0.10.1 for the correction", "known_error": "Seventeen donors' levels were 0.19 eV from measured ones on average, but the six deeper than 0.1 eV were 0.4 off and the worst 1.7."}, "notes": ["Charges from +1 to −1 were calculated, in a supercell of 54 atoms whose images lie 9.9 Å apart. There, at one mean-value k-point, away from Γ, VASP relaxed eleven defect structures with PBEsol, and then, with r²SCAN, the best at each charge that the defect held. A relaxation stops, often at its first step in the second functional, once it is predicted to gain under 4 meV more in the first or 8 meV in the second, and that gain is counted. One that runs out of steps may have up to 50 meV left. The size correction (after Kumagai and Oba) uses a static permittivity of 4.6 to 5.6 by axis.", "In our tests on nine oxides of Zn, Cd or main-group metals, DD-RSH-CAM's gap was always wider than the measured one, by 0.7 eV on average. So this gap may be too wide, and levels may lie nearer one edge or both than is given.", "The remaining notes are on the crystal's structure and ground state.", "The gap in r²SCAN is typically 20 to 30% too narrow, by our tests."], "caution": "Some of these results are doubtful; see the notes after them.", "values": {"host_band_gap_eV": 8.68, "stable_charges": [1, -1], "transition_levels": [{"charges": "+1/-1", "above_valence_band_eV": 6.49, "below_conduction_band_eV": 2.18}]}, "structure": {"cell": {"a": 4.948, "c": 26.383}, "sites": [["K", "3a", 0, 0, 0], ["Zn", "6c", 0, 0, 0.1944], ["B", "3b", 0, 0, 0.5], ["O", "9e", 0.2774, 0, 0.5], ["Cl", "6c", 0, 0, 0.2798]], "relaxed_in": "r²SCAN", "starting_structure": "a calculated one from the Materials Project"}, "ground_state": {"method": "r²SCAN", "program": "our DFT code", "energy_above_hull_meV_per_atom": 0, "magnetic_order": "none"}, "notes_on_the_results": {"notes": ["VASP then ran DD-RSH-CAM on three of the defect's structures and on the perfect cell, with the atoms held. Those are the states that were stable in r²SCAN or might become so, and the hybrid hasn't tested any other charge. The valence-band top is the perfect cell's highest level, moved by r²SCAN's step from its k-point to the true top, and the gap of 8.7 eV is DD-RSH-CAM's by our DFT code. DD-RSH-CAM's share of exact exchange falls from 100% at short range to 42% at long range, which is the inverse of the crystal's electronic permittivity, and is half way between at 0.4 Å.", "As the Fermi level rises through the gap, the defect's charge goes from +1 to −1. (+1/−1) lies 6.49 eV above the valence-band top and 2.18 eV below the conduction-band bottom. It takes more than one electron at once (negative U), and there the charge 0 lies 0.38 eV higher.", "Counting from the valence-band top, the study from r²SCAN's energies, in HSE06's gap of 5.6 eV, has (+1/−1) at 3.96 eV. That puts (+1/−1) 1.63 eV below HSE06's conduction-band bottom.", "At a charge of +1, it has 1 B at 1.44 Å, where O had 1 B at 1.37 Å and 2 Zn at 1.95 Å (of which 2 Zn are now 2.26 Å away). At a charge of −1, it has 1 B at 1.39 Å, where O had 1 B at 1.37 Å and 2 Zn at 1.95 Å (of which 2 Zn are now 3.07 to 3.47 Å away), and lies 2.5 Å off the site, and one B atom has moved 0.9 Å off its site.", "At a charge of 0, DD-RSH-CAM leaves a force of 1.2 eV/Å, net of any in the perfect cell, on an atom of a localised state that misses being stable by 0.38 eV, so that state might gain up to some tenths of an eV by relaxing.", "At a charge of −1 it has moved so far that it is really an interstitial beside a vacancy. Only the nearest neighbours are listed, so longer bonds may be left out."]}, "run_times": {"this_property": ["Our DFT code, r²SCAN DFPT permittivity and Born charges with their ground state (9 atoms, 50 k-points, further k-points of its own for the field's response): 7 s on 16 vCPUs (AMD EPYC).", "Our DFT code, RPA@r²SCAN dielectric matrix at one q-point with its ground state (9 atoms, 4 k-points, 778 empty bands, 150 eV screening cutoff): 8 s on 16 vCPUs (AMD EPYC).", "Our DFT code, DD-RSH-CAM single point (9 atoms, 32 k-points): 33 s on 16 vCPUs (Intel Xeon).", "Our DFT code, DD-RSH-CAM's screened stand-in single point with band energies (9 atoms, 32 k-points, bands at 1 k-point): 23 s on 16 vCPUs (AMD EPYC).", "Our DFT code, r²SCAN single point (9 atoms, 50 k-points): 5 s on 4 vCPUs (AMD EPYC).", "Our DFT code, HSE06 single point with band energies (9 atoms, 32 k-points, bands at 1 k-point): 23 s on 16 vCPUs (AMD EPYC).", "Our DFT code, r²SCAN single point with band energies (9 atoms, 108 k-points, bands at 4 k-points): 5 s on 4 vCPUs (AMD EPYC).", "Our DFT code, r²SCAN DFPT Γ-point phonons, permittivity and Born charges with their ground state (9 atoms, 50 k-points, further k-points of its own for the field's response): 16 s on 16 vCPUs (AMD EPYC).", "pydefect, finite-size charge corrections, 12 runs: 2 to 3 s each on 4 vCPUs, summing to 28 s.", "Its runs, timed or not, include those on the perfect crystal, and the semilocal search for the defect's structures."]}}